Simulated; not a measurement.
{"property": "core-level binding energies and their shifts (XPS)", "surface": "TiN(111), with a full layer of NH in the places of the next N", "species": "What this step leaves on the surface.", "step": "First ligand exchange, on TiN(111), with a full layer of NH in the places of the next N: TiF₄ binds at N–H and loses F as HF", "equation": "N–H* + TiF₄ → N–TiF₃* + HF", "notation": "A star marks what is bound to the surface.", "molecules": ["TiF₄, titanium tetrafluoride", "HF, hydrogen fluoride"], "structure_from": "r²SCAN+rVV10 in our DFT code relaxed it, after a search with a learned potential. In that functional the step's energy is -0.35 eV, where a negative one is downhill. That doesn't show that the step occurs, and the product may have lower forms.", "series": ["Core levels after a step on several surfaces: TiF₄ binds at X–H and loses F as HF, changing the surface", "Core levels after a step on TiN(111), with a full layer of NH in the places of the next N: TiL₄ binds at N–H and loses L as HL, changing the ligand L"], "slab": "The slab was cut from the bulk crystal, with 7 atomic layers, of which 4 are Ti. The lowest 3 are held at the bulk's places. A held layer of O covers its back. Here its cell has 49 Ti, 48 N, 12 O, 11 H and 3 F in all, on 0.93 nm², which makes 1.08 of the added species per nm². The full, ordered layer is an idealised ending.", "definition": "A binding energy is the energy that takes one electron out of that atom's core shell, with the other electrons relaxed and the nuclei held, as in the main line of an X-ray photoelectron spectrum (XPS). It counts from the Fermi level. For a shift from a gas, the clean face's work function is added. A shift is this line less the other, so that a positive one is a higher binding energy. Its initial-state part is the change in the depth of the shell's Kohn–Sham level without a hole, and its final-state part is the rest, which is negative where the hole is better screened. Satellites, multiplets and vibrations are left out.", "method": "Plane-wave PAW DFT in VASP 6.6.1, in r²SCAN, RPBE and PBEsol, all on that one structure, with a cutoff of 450 eV, real-space projectors, Gaussian smearing of 0.15 eV, a shifted 3×3 mesh, and the Coulomb kernel cut off across the vacuum. The PAW files are Ti_sv, N_GW, O, H and F. Each energy is the difference of two self-consistent total energies, with and without the hole (ΔSCF). The hole is spherical and has no spin, and the rest of the core is frozen. The runs have no spin. The electron goes to the Fermi level. Our own classical correction, for a charge and its mirror image with the calculated dipole, takes out the repulsion of the hole's periodic images. Charges are Bader's, from critic2, and count the hole's own. They're only a rough guide to a shift, since a hole makes its atom's basin swell, and the border between two atoms of one element moves easily. So a species' gain of Bader electrons overstates what the hole draws from the slab, most of all where its atom is bonded to the surface. A bond here is a distance within about 0.4 Å of the sum of two covalent radii.", "scale": "The calculation gives only differences, so each functional is made to match one measured line of each element, which no shift depends on: Ti 2p3/2 at 453.8 eV from the Fermi level in titanium (as given by the X-Ray Data Booklet); F 1s at 694.31 eV in HF gas (as given by Beach, 1985); N 1s at 405.52 eV in NH3 gas (as given by Jana and Herbert, 2023).", "known_errors": "Our lab check was on faces of metals, clean and with atoms or small molecules. r²SCAN missed 19 measured shifts of the substrate's own top atoms by 0.07 eV on average, or 20% of their mean size (RPBE by 0.06 eV and PBEsol by 0.06 eV), and by 0.1 at most, and had the right sign in 15 of the 15 of 0.2 eV or more. It missed 34 binding energies by 0.20 eV on average, or 0.05% (RPBE by 0.26 eV and PBEsol by 0.27 eV), and by 0.7 at most. In a change of those from one species or surface to another it missed by 0.29 eV, or 23% of the changes' mean size. That met our own marks. It had no case like this one, with such a species on this sort of substrate, so these values' errors may be larger. A transition metal's own line in a compound is less sure: r²SCAN missed 6 measured shifts of Ti, Cr, Fe and Co between gases by 0.45 eV on average, or 18% (HSE06 by 0.30 eV). The scale of Ti is set in a metallic crystal, and carries over to other materials less well. On such scales r²SCAN's binding energies of gases were off from measurements by -0.1 to +0.1 eV for Sn, -1.2 to -0.3 eV for Ti, -1.1 to -0.3 eV for Cr, +0.3 to +0.4 eV for Fe and +0.2 to +0.9 eV for Co (at most 0.3%), and no other element was tested. A distance between such a line and another element's has that error too, and shifts between like compounds should be surer. On the molecules by which we chose the PAW files, r²SCAN's shifts differed on average from those of all-electron PySCF, whose whole core relaxes, by 0.09 eV for Ti (3%; 3 molecules; 0.10 eV in the final-state part alone), 0.03 eV for F (3%; 8 molecules; 0.01 eV in the final-state part alone) and 0.04 eV for N (1%; 8 molecules; 0.02 eV in the final-state part alone). In tests on Al, Cu or Ru, a line moved by 0.02 eV on average and 0.07 at most with the holes twice as far apart, at the same coverage (6 holes, in PBEsol); by 0.01 eV on average and 0.02 at most with a finer k-mesh (6 holes, in PBEsol); by 0.04 eV on average and 0.14 at most with a cutoff of 600 eV and exact projectors (6 holes, in r²SCAN). At the top of a tall species the holes' distance moved one by 0.11 eV. No thicker slab of a metal was tested. No shift of a surface species from a free molecule was checked against measurements, and such a one also has the error of the face's vacuum level. The lines are for this coverage, and include the field of the species in the other cells. In three PBEsol tests outside metals, a quarter of the coverage moved a line by 0.14 to 0.37 eV, or 14 to 27% of the species' change to the vacuum level. A line also depends on its structure: bonds 0.02 Å shorter moved one molecule's Hf 4f by 0.22 eV.", "substrate": {"about": "Its own lines are of a hole in a supercell of 128 atoms of the bulk crystal, at the slab's calculated lattice. The scales' crystals have lattices of their own, so even a pure metal's line can differ a little from the one that sets its scale.", "binding_energy_eV": {"Ti 2p3/2": {"r²SCAN": 454.73, "RPBE": 454.75, "PBEsol": 454.76}, "N 1s": {"r²SCAN": 397.22, "RPBE": 397.22, "PBEsol": 397.43}}, "clean_face's_work_function_eV": {"r²SCAN": 2.43, "RPBE": 2.39, "PBEsol": 2.54}, "work_function_with_the_species_in_r²SCAN_eV": 3.82}, "lines": [{"line": "Ti 2p3/2", "atom": "Ti1", "which_is": "Ti in F3Ti, bonded to 3 F, and to N of the surface", "atoms_like_it_with_itself": 1, "bond_lengths_ang": {"F": [1.8, 1.8, 1.8], "surface N": [1.81]}, "height_over_the_clean_face's_outermost_heavy_atom_ang": 1.9, "doubt": "So cases with and without spin compare poorly.", "binding_energy_eV": {"RPBE": 456.25, "PBEsol": 456.21}, "shifts": [{"from": "the substrate's own line", "eV": {"RPBE": 1.5, "PBEsol": 1.46}, "initial-state_part_in_r²SCAN_eV": 1.35, "final-state_part_in_r²SCAN_eV": 0.29}, {"from": "free TiF4's Ti bonded to 4 F", "eV": {"RPBE": -8.28, "PBEsol": -8.18}, "initial-state_part_in_r²SCAN_eV": -3.35, "final-state_part_in_r²SCAN_eV": -5.21}], "in_r²SCAN": {"bader_charge_without_and_with_the_hole_e": [2.24, 1.91], "species'_gain_of_bader_electrons_with_the_hole": 1.22, "correction_for_the_hole's_images_already_included_eV": 0.0}}, {"line": "F 1s", "atom": "F2", "which_is": "F in F3Ti, bonded to Ti", "atoms_like_it_with_itself": 3, "bond_lengths_ang": {"Ti": [1.8]}, "height_over_the_clean_face's_outermost_heavy_atom_ang": 2.5, "binding_energy_eV": {"r²SCAN": 685.38, "RPBE": 685.21, "PBEsol": 685.29}, "shifts": [{"from": "free TiF4's F bonded to Ti", "eV": {"r²SCAN": -5.02, "RPBE": -5.02, "PBEsol": -4.99}, "initial-state_part_in_r²SCAN_eV": -2.62, "final-state_part_in_r²SCAN_eV": -2.4}], "in_r²SCAN": {"bader_charge_without_and_with_the_hole_e": [-0.68, 0.01], "species'_gain_of_bader_electrons_with_the_hole": 0.57, "correction_for_the_hole's_images_already_included_eV": -0.08}}, {"line": "N 1s", "atom": "N3", "which_is": "surface N bonded to 3 Ti, and to Ti of the species", "atoms_like_it_with_itself": 1, "bond_lengths_ang": {"Ti": [2.07, 2.07, 2.07], "species Ti": [1.81]}, "height_over_the_clean_face's_outermost_heavy_atom_ang": 0.1, "binding_energy_eV": {"r²SCAN": 396.51, "RPBE": 396.47, "PBEsol": 396.69}, "shifts": [{"from": "the substrate's own line", "eV": {"r²SCAN": -0.71, "RPBE": -0.75, "PBEsol": -0.74}, "initial-state_part_in_r²SCAN_eV": -0.97, "final-state_part_in_r²SCAN_eV": 0.26}], "in_r²SCAN": {"bader_charge_without_and_with_the_hole_e": [-1.53, -1.32], "correction_for_the_hole's_images_already_included_eV": -0.01}}], "agreement_of_the_functionals": {"shifts_whose_sign_they_agree_on": 4, "shifts_whose_sign_they_disagree_on": 0, "their_mean_span": "0.16 eV, or 4% of the shifts' mean size"}, "clean_face's_top_atoms'_binding_energies_in_r²SCAN_eV": ["N bonded to H and 3 Ti, 0.0 Å deep: 396.56", "Ti bonded to 6 N, 1.1 Å deep: 454.92", "N bonded to 6 Ti, 2.3 Å deep: 397.12", "Ti bonded to 6 N, 3.5 Å deep: 454.71"], "structure": {"about": "In Å, with z along the outward normal. The atoms with lines are numbered, and the rest of the species and the slab's nearest atoms follow.", "cell_ang": [[10.347, 0.0, 0.0], [-5.174, 8.961, 0.0], [0.0, 0.0, 22.0]], "atoms": ["Ti1 0.00 0.00 0.00", "F2 -0.85 1.46 0.62", "N3 0.00 0.00 -1.81", "F 1.69 0.00 0.62", "F -0.84 -1.46 0.62", "Ti -1.74 0.00 -2.94", "Ti 0.87 -1.51 -2.94", "Ti 0.87 1.50 -2.94", "H -2.56 -1.56 -0.86", "H -2.56 1.56 -0.86", "H -0.07 -2.99 -0.86", "H 2.63 -1.43 -0.86", "H -0.07 2.99 -0.86", "H 2.63 1.44 -0.86", "N -0.86 -1.49 -4.17", "N -0.86 1.49 -4.17", "N 1.72 0.00 -4.17", "N -2.59 -1.50 -1.87", "N -2.59 1.50 -1.87", "N 0.00 -2.99 -1.87", "N 0.00 2.99 -1.87", "N 2.59 -1.50 -1.87", "N 2.59 1.49 -1.87", "Ti 0.00 0.00 -5.39"]}, "run_times": ["the ground state of a slab in VASP, in PBEsol and then RPBE and then r²SCAN (123 atoms): 1,784 s on 16 vCPUs (AMD EPYC).", "a core hole of a slab in VASP, in PBEsol and then RPBE and then r²SCAN, 3 runs (123 atoms): 2,501 to 4,627 s each on 16 vCPUs (AMD EPYC)."]}